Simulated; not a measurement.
{"formula": "Rb2PdBr6", "space_group": "Fm-3m", "property": "relaxed structure and formation energy", "method": {"name": "r²SCAN+rVV10", "program": "dft", "known_error": "On compounds with a large volume per atom in our tests, it missed measured formation enthalpies by 0.06 eV per atom and volumes by 1.7% on average. Its competing phases and elements may have used one too. Put on one zero, their energies agreed within 0.13 meV per atom in nine of ten, but about one magnetic run in fifty ended in another state."}, "notes": ["A learned potential took the relaxation's first steps, and DFT finished it. No distortion of lower symmetry was looked for, except any that an order of spins or orbitals brings, so the crystal may be unstable against one.", "The hull is built from a list of measured and predicted phases of these elements, in the same method. Most of those were relaxed by a learned potential and then loosely by DFT, which in a few left the potential's cell as it was.", "In our tests the cohesive energies of 22 transition metals missed by 0.4 eV per atom on average, and a compound carries its elements' errors in proportion.", "Our list of phases has no other structure of this formula, so none was compared."], "caution": "Some of these results are doubtful; see the notes after them.", "structure": {"cell": {"a": 10.308}, "sites": [["Rb", "8c", 0.25, 0.25, 0.25], ["Pd", "4a", 0, 0, 0], ["Br", "24e", 0.241, 0, 0]], "relaxed_in": "r²SCAN+rVV10", "before_relaxation": {"source": "a calculated one from the Materials Project", "space_group": "Fm-3m", "cell": {"a": 10.481}, "sites": [["Rb", "8c", 0.25, 0.25, 0.25], ["Pd", "4a", 0, 0, 0], ["Br", "24e", 0.2374, 0, 0]]}}, "values": {"formation_energy_eV_per_atom": -1.149, "energy_above_hull_meV_per_atom": 0, "cohesive_energy_eV_per_atom": 2.82, "band_gap_eV": 0.57, "gap_is_direct": false, "least_direct_gap_eV": 0.6, "density_g_per_cm3": 4.59, "volume_Å3_per_atom": 30.43, "magnetic_order": "none", "dimensions_of_bonding": 3, "is_polar": false, "nearest_neighbours_Å": {"Pd–Br": 2.48, "Rb–Br": 3.65}, "neighbours": {"Rb": "12 Br at 3.65 Å [RbBr₁₂ cuboctahedron]", "Pd": "6 Br at 2.48 Å [PdBr₆ octahedron]", "Br": "1 Pd at 2.48 Å and 4 Rb at 3.65 Å"}, "lowest_mixture_of_other_formulas": [{"formula": "RbPdBr3", "space_group": "Pm-3m", "share_of_atoms": 0.556, "formation_energy_eV_per_atom": -1.071, "structure_is_from": "the Materials Project"}, {"formula": "RbBr3", "space_group": "Pnma", "share_of_atoms": 0.444, "formation_energy_eV_per_atom": -1.063, "structure_is_by_analogy": true}], "energy_above_that_mixture_meV_per_atom": -82}, "measured": ["Measured: volume 27.94 Å³/atom (diffraction)."], "notes_on_the_results": {"notes": ["With a gap as narrow as this crystal's, r²SCAN+rVV10 can put the wrong valley lowest, as it does in Ge.", "The formation energy is relative to bcc Rb, fcc Pd (ferromagnetic in r²SCAN+rVV10, unlike the real metal; the moments lower it by about 10 meV per atom) and solid Br₂.", "The relaxed crystal is itself among the listed phases, one from the Materials Project, and the Materials Project or the COD lists a sample in its space group.", "No moments survive from a start with parallel spins.", "The band gap is indirect, from Γ to X. The least direct gap lies at X.", "In our tests on compounds of Rh, Ir, Pd, Pt or Au with oxygen or a halogen, so narrow a gap in r²SCAN+rVV10 was typically 45 to 65% narrower than HSE06's, which may itself be too wide."]}, "run_times": {"relaxation_and_ground_state": ["r²SCAN+rVV10 single point, 3 runs (9 atoms): from 6 s (5×5×5 k-mesh) to 8 s (6×6×6 k-mesh) on 4 vCPUs (AMD EPYC), summing to 21 s.", "r²SCAN+rVV10 relaxation (9 atoms, 4×4×4 k-mesh, 5 steps): 9 s on 4 vCPUs (AMD EPYC).", "r²SCAN+rVV10 single point with band energies, 2 runs (9 atoms, 5×5×5 k-mesh): 5 s (bands at 6 k-points) and 9 s (bands at 33 k-points) on 4 vCPUs (AMD EPYC).", "Together these used 2.9 vCPU-minutes."]}}